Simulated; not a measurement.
{"formula": "Na2CdCoO4", "space_group": "I-4", "property": "effective masses", "method": {"name": "r²SCAN+U without spin–orbit coupling or phonons, as the bare bands' conductivity masses, averaged over each edge's carriers at 300 K", "program": "The DFT code and BoltzTraP2 26.3.1"}, "notes": ["A carrier's mass is the harmonic mean over directions.", "The distance to the next band is the least at one k-point, among the states within 0.1 eV of the edge.", "The moments are held in their order, which a real crystal may have lost at 300 K. Another order, even of nearly the same energy, can halve or double a heavy mass.", "The magnetic cell is 4 times as large as the crystal's primitive cell. That folds the bands, so the next band can be the same one, brought from another wavevector.", "These masses can depend strongly on the U, and with the same U two codes differed by a quarter in one of our tests. Real carriers in such a crystal may hop as small polarons, which are left out.", "The remaining notes are on the crystal's structure and ground state.", "In our tests on oxides, the gap in r²SCAN with a U missed measured ones by 0.5 eV on average, and was about as often too wide as too narrow.", "r²SCAN+U can choose the wrong magnetic order, or give one to a crystal that really has none."], "caution": "Some of these results are doubtful; see the notes after them.", "values": {"electron_mass_mₑ": 16, "electron_masses_by_direction_mₑ": {"in the ab plane": 15, "along c": 18}, "electron_density_of_states_mass_mₑ": 11, "effective_density_of_conduction_states_at_300_K_per_cm3": 9.2e+20, "distance_to_the_next_conduction_band_of_its_spin_eV": 0.0, "hole_mass_mₑ": 18, "hole_masses_by_direction_mₑ": {"in the ab plane": 23, "along c": 12}, "hole_density_of_states_mass_mₑ": 15, "effective_density_of_valence_states_at_300_K_per_cm3": 1.5e+21, "distance_to_the_next_valence_band_of_its_spin_eV": 0.0}, "structure": {"cell": {"a": 5.544, "c": 6.731}, "sites": [["Na", "2a", 0, 0, 0], ["Na", "2c", 0, 0.5, 0.25], ["Cd", "2b", 0, 0, 0.5], ["Co", "2d", 0, 0.5, 0.75], ["O", "8g", 0.2038, 0.2726, 0.6685]], "relaxed_in": "r²SCAN+U (U = 2.3 eV on Co)", "starting_structure": "a calculated one from the Alexandria database"}, "ground_state": {"method": "r²SCAN+U", "program": "dft", "energy_above_hull_meV_per_atom": 109, "magnetic_order": "antiferromagnetic"}, "notes_on_the_results": {"notes": ["HSE06 puts a band edge in another valley, so the masses may differ from these.", "The gap of these bands, 1.36 eV, is well under HSE06's, 2.50, but HSE06 can overstate the gaps of such compounds, so either may be the nearer."], "on_the_method": {"known_error": "We have no test on magnets or on bands as narrow as its electrons' and holes', whose masses depend strongly on the functional and the U, and whose real carriers often hop as small polarons."}}, "run_times": {"this_property": ["r²SCAN+U single point with band energies, 5 runs (32 atoms, 128 k-points, spin-polarised): from 48 s (bands at 1 k-point) to 7.8 min (bands at 320 k-points) on 16 vCPUs (Intel Xeon), summing to 19 min.", "BoltzTraP2, band interpolation and Boltzmann transport (32 atoms, 20 bands, 138 irreducible k-points): 6 s on 4 vCPUs (AMD EPYC).", "Together these used 5.0 vCPU-hours."]}}